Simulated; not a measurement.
{"formula": "Ta2WMo2Si3", "space_group": "Ibam", "property": "orbital make-up of the electronic states", "method": {"name": "r²SCAN, with Löwdin's projections of the states", "program": "our DFT code", "known_error": "In our tests on 61 crystals, our DFT code and VASP agreed within 0.05 eV on a centre and 1 point on a share nine times in ten, but another choice of orbitals often changes a share by 10 to 60% of itself, and typically moves a centre by 0.1 eV, or by 0.3 for an early metal's d and 0.7 for a metal's p."}, "notes": ["Our DFT code projects the states on free atoms' orbitals, made orthogonal by Löwdin's method, and our own script averages over energy, so counts and shares are approximate.", "A shell's centre is the mean energy of the middle 80% of its filled states, over all its element's atoms, and its marks are the means around their 10% and 90% points. Its count includes its share of the bonds, so a formally empty shell has one too.", "Energies are from the Fermi level, and states are counted down to −17 eV. A shell may have gaps between its marks, so its centre is a mean and needn't be a level. Weight in a distant band can pull a mark far out, and the centre too.", "Densities of states are of both spins, and are converged to about 5%, except beside narrow peaks and in dips. Those at the Fermi level are averaged over about 0.1 eV, so beside a steep edge they take in its tail.", "The rest of the states lies in shells that aren't named, such as most elements' outer s, or in no orbital, as between the atoms. Most metals' empty p shells aren't projected on, so their neighbours' counts and shares take in part of that weight.", "These states are calculated without spin–orbit coupling, which would split Ta 5d and W 5d."], "values": {"filled_shells": {"Ta 5d": {"electrons_per_atom": 4.2, "centre_eV": -2.97, "lower_mark_eV": -6.9, "upper_mark_eV": -0.7}, "W 5d": {"electrons_per_atom": 5.1, "centre_eV": -3.28, "lower_mark_eV": -6.3, "upper_mark_eV": -0.8}, "Mo 4d": {"electrons_per_atom": 5.4, "centre_eV": -2.85, "lower_mark_eV": -6.1, "upper_mark_eV": -0.7}, "Si 3p": {"electrons_per_atom": 2.8, "centre_eV": -4.38, "lower_mark_eV": -7.2, "upper_mark_eV": -2.0}}, "states_at_the_fermi_level_per_eV_per_atom": 0.43, "mean_states_per_eV_per_atom_in_ranges_from_the_fermi_level": {"−1.5 to 0 eV": 0.54, "−0.3 to 0 eV": 0.49, "0 to 0.3 eV": 0.41, "0 to 1.5 eV": 0.63}, "shares_at_the_fermi_level_percent": {"Mo 4d": 39, "Ta 5d": 32, "W 5d": 14, "Si 3p": 8, "the rest": 7}, "states_at_the_fermi_level_per_eV_per_atom_of_its_element": {"Ta 5d": 0.54, "W 5d": 0.48, "Mo 4d": 0.67, "Si 3p": 0.088}}, "structure": {"cell": {"a": 9.679, "b": 9.779, "c": 5.026}, "sites": [["Ta", "8j", 0.2264, 0.422, 0], ["W", "4a", 0, 0, 0.25], ["Mo", "8j", 0.0754, 0.719, 0], ["Si", "4b", 0.5, 0, 0.25], ["Si", "8j", 0.1639, 0.166, 0]], "relaxed_in": "r²SCAN", "starting_structure": "a calculated one, made by putting other elements into a structure from the Materials Project or the Crystallography Open Database and relaxing it with the learned potential PET-OMat"}, "ground_state": {"method": "r²SCAN", "program": "our DFT code", "energy_above_hull_meV_per_atom": 25, "magnetic_order": "none"}, "notes_on_the_results": {"notes": ["Within 1.5 eV of the Fermi level the density of states, per eV and atom and averaged over about 0.1 eV, is highest (0.83) at +0.95 eV. Within 1.5 eV of the Fermi level it is lowest (0.38) at −0.85 eV."]}, "run_times": {"this_property": ["Our DFT code, r²SCAN single point with density of states (16 atoms, 8×8×8 k-mesh, 15×15×15 k-mesh for the density of states): 72 s on 16 vCPUs (AMD EPYC)."]}}